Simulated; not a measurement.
{"formula": "Zr3MnPd12", "space_group": "P4/mmm", "property": "electric field gradients and quadrupole couplings", "method": {"name": "r²SCAN", "program": "our DFT code", "known_error": "In our tests on 74 crystals, none a known magnet or with a U, 83 quadrupole couplings lay typically 10% from the measured ones, but small ones can be far off, and in four salts with nearly degenerate d orbitals Fe's Mössbauer splittings were mostly 1.6 to 3 times too large."}, "notes": ["The gradients are for atoms at rest. Vzz is the tensor's principal value of largest size. A coupling is the size of eQVzz/h, for the isotope's tabulated quadrupole moment Q (Stone, IAEA, INDC(NDS)-0833, 2021). A site's number counts its element's sites in the structure's order.", "The gradients are those of the magnetic state, whose order, uneven filling of the orbitals or slight distortion can give a site a gradient or an asymmetry that the structure's symmetry forbids. Where it makes a site's atoms differ, the largest is given. An NQR line leaves out the hyperfine field of that order, which would split it.", "The remaining notes are on the crystal's structure and ground state.", "r²SCAN can give a metal moments that are too large, or that the real one lacks, and can choose the wrong order."], "caution": "Some of these results are doubtful; see the notes after them.", "values": {"sites": {"Zr1": {"Vzz_1e21_V_per_m2": -0.25, "asymmetry": 0.0, "isotope": "91Zr", "quadrupole_coupling_size_MHz": 1.05, "highest_NQR_line_MHz": 0.314}, "Zr2": {"Vzz_1e21_V_per_m2": null}, "Mn": {"Vzz_1e21_V_per_m2": 0.49, "asymmetry": 0.0, "Vzz_axis": "along c", "isotope": "55Mn", "quadrupole_coupling_size_MHz": 3.94, "highest_NQR_line_MHz": 1.18}, "Pd1": {"Vzz_1e21_V_per_m2": -9.19, "asymmetry": 0.0, "isotope": "105Pd", "quadrupole_coupling_size_MHz": 147, "highest_NQR_line_MHz": 44.0}, "Pd2": {"Vzz_1e21_V_per_m2": -4.33, "asymmetry": 0.0, "isotope": "105Pd", "quadrupole_coupling_size_MHz": 69.1, "highest_NQR_line_MHz": 20.7}, "Pd3": {"Vzz_1e21_V_per_m2": -10.1, "asymmetry": 0.0, "isotope": "105Pd", "quadrupole_coupling_size_MHz": 161, "highest_NQR_line_MHz": 48.3}, "Pd4": {"Vzz_1e21_V_per_m2": -8.99, "asymmetry": 0.08, "isotope": "105Pd", "quadrupole_coupling_size_MHz": 144, "highest_NQR_line_MHz": 43.0}, "Pd5": {"Vzz_1e21_V_per_m2": -7.86, "asymmetry": 0.15, "isotope": "105Pd", "quadrupole_coupling_size_MHz": 125, "highest_NQR_line_MHz": 37.5}}}, "structure": {"cell": {"a": 3.981, "c": 15.883}, "sites": [["Zr", "1a", 0, 0, 0], ["Zr", "2g", 0, 0, 0.2569], ["Mn", "1b", 0, 0, 0.5], ["Pd", "1c", 0.5, 0.5, 0], ["Pd", "1d", 0.5, 0.5, 0.5], ["Pd", "2h", 0.5, 0.5, 0.2505], ["Pd", "4i", 0, 0.5, 0.1253], ["Pd", "4i", 0, 0.5, 0.3766]], "relaxed_in": "r²SCAN", "starting_structure": "a calculated one from the Alexandria database"}, "ground_state": {"method": "r²SCAN", "program": "our DFT code", "energy_above_hull_meV_per_atom": 0, "magnetic_order": "antiferromagnetic", "kind_of_order_is_decided_in_this_method": false}, "notes_on_the_results": {"notes": ["In 10²¹ V/m², Vzz comes out as −0.02 (asymmetry 0.00) at Zr2. That isn't given as a value, since it changes much with the k-points.", "At Mn, a coarser mesh of k-points changes the gradient by 16%.", "By Löwdin's projections, Mn's d orbitals hold 5.39 electrons, and dxy + dx²−y² − (dxz + dyz)/2 − dz² is +0.01, with z along the axis of Vzz. These counts move charge from anions to cations, so they compare only between sites with like neighbours, and to about 0.03 electron. A positive imbalance makes Vzz more positive, but uneven p orbitals, which aren't counted, often outweigh it.", "The gradient at Pd1, Pd2, Pd3, Pd4 and Pd5 is what is left of large parts that cancel. In our repeats of gradients over 0.3 × 10²¹ V/m² that passed our other checks, our DFT code's and VASP's sizes differed by over a quarter at 3 of 36 sites of Pd and 12 of 55 of Pt.", "At Zr1, Pd1, Pd2, Pd3, Pd4 and Pd5, a coarser mesh of k-points may change the gradient by up to a quarter, or by 0.04 × 10²¹ V/m² where it is small.", "The remaining notes are on the crystal's structure and ground state.", "The magnetic order is undecided, since the lowest states are too close to rank with confidence."]}, "run_times": {"this_property": ["Our DFT code, r²SCAN single point with electric field gradients, 2 runs (32 atoms, spin-polarised): 56 s (128 k-points) and 71 s (196 k-points) on 16 vCPUs.", "Our DFT code, r²SCAN single point (32 atoms, 576 k-points, spin-polarised): 3.0 min on 16 vCPUs (AMD EPYC).", "Together these used 82 vCPU-minutes."]}}